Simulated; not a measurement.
{"formula": "Rb3K2InBr6", "space_group": "C2/m", "property": "effective masses", "method": {"name": "r²SCAN+rVV10 without spin–orbit coupling or phonons, as the bare bands' conductivity masses, averaged over each edge's carriers at 300 K", "program": "The DFT code and BoltzTraP2 26.3.1", "known_error": "We have no test on bands as narrow as its holes', whose masses depend strongly on the functional, and whose real carriers often hop as small polarons, while in our tests the electrons' masses of 12 semiconductors were 8% off HSE06's."}, "notes": ["A carrier's mass is the harmonic mean over directions.", "The distance to the next band is the least at one k-point, among the states within 0.1 eV of the edge.", "Spin–orbit coupling on its heavy atoms can change the masses markedly.", "Coordinates of k are in the reciprocal axes of the conventional cell.", "The remaining notes are on the crystal's structure and ground state.", "The gap of a halide in r²SCAN+rVV10 is typically 25 to 35% too narrow, by our tests."], "structure": {"cell": {"a": 20.612, "b": 4.734, "c": 9.479, "beta": 102.95}, "sites": [["Rb", "2a", 0, 0, 0], ["Rb", "4i", 0.335, 0, 0.6649], ["K", "4i", 0.3327, 0, 0.1651], ["In", "2c", 0, 0, 0.5], ["Br", "4i", 0.1652, 0, 0.5933], ["Br", "4i", 0.1692, 0, 0.0779], ["Br", "4i", 0.4959, 0, 0.2538]], "relaxed_in": "r²SCAN+rVV10", "starting_structure": "a calculated one from the Alexandria database"}, "values": {"electron_mass_mₑ": 0.73, "electron_masses_by_direction_mₑ": {"along b": 0.38, "along c": 0.69, "normal to the bc plane": 34}, "electron_density_of_states_mass_mₑ": 1.4, "effective_density_of_conduction_states_at_300_K_per_cm3": 4.1e+19, "conduction_bottom_at": "zone-boundary point k = (1, 0, −0.5)", "distance_to_the_next_conduction_band_eV": 0.45, "hole_mass_mₑ": 6.8, "hole_masses_by_direction_mₑ": {"along b": 4.1, "along c": 5.7, "normal to the bc plane": 41}, "hole_density_of_states_mass_mₑ": 9.2, "effective_density_of_valence_states_at_300_K_per_cm3": 7e+20, "valence_top_at": "zone-boundary point k = (0.5, 0.5, −0.5)", "distance_to_the_next_valence_band_eV": 1.35}, "ground_state": {"method": "r²SCAN+rVV10", "program": "dft", "energy_above_hull_meV_per_atom": 22, "magnetic_order": "none"}, "run_times": {"this_property": ["r²SCAN+rVV10 single point with band energies, 5 runs (12 atoms, 25 k-points): from 11 s (bands at 40 k-points) to 32 s (bands at 320 k-points) on 16 vCPUs (Intel Xeon), summing to 98 s.", "r²SCAN+rVV10 single point with band energies (12 atoms, 25 k-points, bands at 1 k-point): 13 s on 4 vCPUs (Intel Xeon).", "BoltzTraP2, band interpolation and Boltzmann transport (12 atoms, 3 bands, 501 irreducible k-points): 4 s on 4 vCPUs (AMD EPYC).", "Together these used 27 vCPU-minutes."]}}